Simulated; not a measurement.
{"formula": "Y3Pd2Ag3", "space_group": "P-62m", "property": "relaxed structure and formation energy", "method": {"name": "r²SCAN", "program": "dft", "known_error": "On alloys and other crystals with few anions or none in our tests, it missed measured formation enthalpies by 0.05 eV per atom and volumes by 1.5% on average. Its competing phases and elements may have used one too. Put on one zero, their energies agreed within 0.13 meV per atom in nine of ten, but about one magnetic run in fifty ended in another state."}, "notes": ["A learned potential took the relaxation's first steps, and DFT finished it. No distortion of lower symmetry was looked for, except any that an order of spins or orbitals brings, so the crystal may be unstable against one.", "The hull is built from a list of measured and predicted phases of these elements, in the same method. Most of those were relaxed by a learned potential and then loosely by DFT, which in a few left the potential's cell as it was.", "In our tests the cohesive energies of 22 transition metals missed by 0.4 eV per atom on average, and a compound carries its elements' errors in proportion.", "The states at the Fermi level are averaged over about 0.1 eV.", "The formation energy is relative to hcp Y (ferromagnetic in r²SCAN, unlike the real metal; the moments lower it by about 40 meV per atom), fcc Pd (ferromagnetic in r²SCAN, unlike the real metal; the moments lower it by about 10 meV per atom) and fcc Ag.", "Our list of phases has no other structure of this formula, so none was compared."], "values": {"formation_energy_eV_per_atom": -0.58, "energy_above_hull_meV_per_atom": 11, "cohesive_energy_eV_per_atom": 4.23, "band_gap_eV": 0.0, "states_at_fermi_level_per_eV_per_atom": 0.69, "unenhanced_sommerfeld_coefficient_mJ_per_K2_per_mol_of_atoms": 1.63, "density_g_per_cm3": 7.66, "volume_Å3_per_atom": 21.77, "magnetic_order": "none", "dimensions_of_bonding": 3, "is_polar": false, "nearest_neighbours_Å": {"Y–Pd": 2.9, "Ag–Ag": 2.91}, "neighbours": {"Y": "4 Pd at 2.90 Å, 6 Ag (4 at 3.19 and 2 at 3.27 Å) and 2 Y at 3.69 Å", "Pd": "6 Y at 2.90 Å and 3 Ag at 2.93 Å", "Ag": "4 Ag (2 at 2.91 and 2 at 3.69 Å), 2 Pd at 2.93 Å and 6 Y (4 at 3.19 and 2 at 3.27 Å)"}, "shortest_distances_of_other_pairs_Å": {"Pd–Pd": 3.69}, "lowest_mixture_of_other_formulas": [{"formula": "YPd", "space_group": "Cmcm", "share_of_atoms": 0.5, "formation_energy_eV_per_atom": -0.921, "structure_is_from": "the Materials Project"}, {"formula": "Y14Ag51", "space_group": "P-6", "share_of_atoms": 0.353, "formation_energy_eV_per_atom": -0.239, "structure_is_from": "the Materials Project"}, {"formula": "YAg2", "space_group": "I4/mmm", "share_of_atoms": 0.147, "formation_energy_eV_per_atom": -0.315, "structure_is_from": "the Materials Project"}], "energy_above_that_mixture_meV_per_atom": 11}, "structure": {"cell": {"a": 7.384, "c": 3.688}, "sites": [["Y", "3f", 0.4067, 0, 0], ["Pd", "2d", "1/3", "2/3", 0.5], ["Ag", "3g", 0.7722, 0, 0.5]], "relaxed_in": "r²SCAN", "before_relaxation": {"source": "a calculated one from the Alexandria database", "space_group": "P-62m", "cell": {"a": 7.476, "c": 3.685}, "sites": [["Y", "3f", 0.409, 0, 0], ["Pd", "2d", "1/3", "2/3", 0.5], ["Ag", "3g", 0.7709, 0, 0.5]]}}, "notes_on_the_results": {"notes": ["The relaxed crystal is itself among the listed phases, one from Alexandria.", "No lower state came from starting with parallel or opposed spins."]}, "run_times": {"relaxation_and_ground_state": ["The learned potential PET-MAD, first guess at the structure, which DFT may not use (8 atoms): 12 s on 4 vCPUs (Intel Xeon).", "r²SCAN single point, 9 runs: from 13 s (8 atoms, 250 k-points, light settings) to 48 s (8 atoms, 250 k-points, spin-polarised, light settings) on 4 vCPUs (AMD EPYC), summing to 3.7 min.", "r²SCAN single point, 3 runs (16 atoms, 180 k-points, spin-polarised, light settings): 27 to 47 s each on 16 vCPUs (AMD EPYC), summing to 1.7 min.", "r²SCAN relaxation (8 atoms, 250 k-points, 7 steps): 43 s on 4 vCPUs (AMD EPYC).", "r²SCAN relaxation (8 atoms, 686 k-points, 4 steps): 15 s on 16 vCPUs (AMD EPYC).", "r²SCAN single point with band energies (8 atoms, 297 k-points, bands at 132 k-points): 38 s on 4 vCPUs (AMD EPYC).", "Together these used 52 vCPU-minutes."]}}